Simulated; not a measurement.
{"formula": "Ce4C4Br3", "space_group": "P-1", "property": "magnetic ground state among collinear orders", "method": {"name": "r²SCAN", "program": "dft", "known_error": "On compounds of Ce, Yb and the actinides in our tests, it told rightly whether a magnet has a net moment or is an antiferromagnet in 29 of 41, and gave moments to 30 of 43 that have no magnetic order. Its competing phases and elements may have used any of our builds. Put on one zero, their energies agreed within 0.13 meV per atom in nine of ten, but about one magnetic run in fifty ended in another state."}, "notes": ["The moments are spins alone, and a site's is that within a sphere whose radius is about 0.4 of its atom's shortest bond.", "A label such as Ce1 counts that element's sites, in the structure's order.", "r²SCAN leaves the 4f electron of trivalent Ce at the Fermi level, which can make an insulator a metal. A partly filled 4f shell has several states in r²SCAN, and a calculation can end in one that is up to 0.1 eV per atom above the lowest.", "r²SCAN can give a metal moments that are too large, or that the real one lacks, and can choose the wrong order.", "The moment on Ce is the spin alone, without the orbital moment, which opposes the spin and is usually larger."], "caution": "Some of these results are doubtful; see the notes after them.", "structure": {"cell": {"a": 4.198, "b": 11.093, "c": 11.292, "alpha": 102.46, "beta": 90.04, "gamma": 94.76}, "sites": [["Ce", "2i", 0.0224, 0.0234, 0.2628], ["Ce", "2i", 0.2432, 0.3649, 0.3308], ["Ce", "2i", 0.3715, 0.8233, 0.9355], ["Ce", "2i", 0.3816, 0.8282, 0.4822], ["C", "2i", 0.1275, 0.0363, 0.0219], ["C", "2i", 0.1328, 0.0381, 0.4996], ["C", "2i", 0.2383, 0.7624, 0.6929], ["C", "2i", 0.4959, 0.1539, 0.2866], ["Br", "2i", 0.1966, 0.3885, 0.0775], ["Br", "2i", 0.1953, 0.4026, 0.6095], ["Br", "2i", 0.4274, 0.7993, 0.2043]], "relaxed_in": "r²SCAN", "starting_structure": "a calculated one from the Materials Project"}, "values": {"magnetic_order": "antiferromagnetic", "kind_of_order_is_decided_in_this_method": true, "net_moment_μB_per_formula_unit": 0.0, "site_moments_μB": {"Ce1": [0.75, -0.75], "Ce2": [0.9, -0.9], "Ce3": [0.88, -0.88], "Ce4": [0.83, -0.83]}, "list_of_orders": [{"order": "the ground state's order (spins opposed in none of the Ce1–Ce4 pairs at 3.52 Å, all of the Ce1–Ce2 pairs at 3.73 Å, none of the Ce4–Ce4 pairs at 3.80 Å, none of the Ce3–Ce3 pairs at 3.93 Å, all of the Ce2–Ce2 pairs at 4.72 Å, none of the Ce3–Ce4 pairs at 6.16 Å, none of the Ce2–Ce4 pairs at 6.47 Å and none at 6.66 Å)", "energy_meV_per_magnetic_atom": -5.2}, {"order": "spins opposed in none of the Ce1–Ce4 pairs at 3.52 Å, all of the Ce1–Ce2 pairs at 3.73 Å, none of the Ce4–Ce4 pairs at 3.80 Å, none of the Ce3–Ce3 pairs at 3.93 Å, none of the Ce2–Ce2 pairs at 4.72 Å, none of the Ce3–Ce4 pairs at 6.16 Å, all of the Ce2–Ce4 pairs at 6.47 Å and all at 6.66 Å", "energy_meV_per_magnetic_atom": -5.0}, {"order": "spins opposed in none of the Ce1–Ce4 pairs at 3.52 Å, all of the Ce1–Ce2 pairs at 3.73 Å, none of the Ce4–Ce4 pairs at 3.80 Å, all of the Ce3–Ce3 pairs at 3.93 Å, none of the Ce2–Ce2 pairs at 4.72 Å, all of the Ce3–Ce4 pairs at 6.16 Å, all of the Ce2–Ce4 pairs at 6.47 Å and all at 6.66 Å", "energy_meV_per_magnetic_atom": -4.5}, {"order": "spins opposed in all of the Ce1–Ce4 pairs at 3.52 Å, all of the Ce1–Ce2 pairs at 3.73 Å, none of the Ce4–Ce4 pairs at 3.80 Å, none of the Ce3–Ce3 pairs at 3.93 Å, none of the Ce2–Ce2 pairs at 4.72 Å, none of the Ce3–Ce4 pairs at 6.16 Å, none of the Ce2–Ce4 pairs at 6.47 Å and none at 6.66 Å", "energy_meV_per_magnetic_atom": 0}]}, "ground_state": {"method": "r²SCAN", "program": "dft", "energy_above_hull_meV_per_atom": 12}, "notes_on_the_results": {"notes": ["By their coarse meshes of k-points, the list's energies can be several meV off.", "Spins are parallel out to 3.57 Å, and opposed in all of the Ce1–Ce2 pairs at 3.74 Å and in none of the Ce2–Ce4 pairs at 3.75 Å. The pairs that Br bridges at over 140° are Ce–Br–Ce at 6.16 to 6.66 Å (166 to 174°), all parallel.", "This is the lowest state found from 48 collinear starts. The list's distances and energies, per Ce, are from rougher runs with fewer k-points, on the structure relaxed from parallel spins. With the two compared states relaxed and with the full k-points, this state lies 5.4 meV per Ce below the state that parallel spins led to. Some spins of a parallel start turned over by themselves, so there is no relaxed parallel state to compare with. The list leaves out further states, from −3.7 up."]}}